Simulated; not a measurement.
{"formula": "MnN2S2", "space_group": "P-1", "property": "infrared spectrum", "method": {"name": "r²SCAN+rVV10, from the harmonic vibrations at Γ and the Born charges, with those charges from Berry phases, and with the electronic permittivity in PBEsol+U (U = 3.9 eV on Mn)", "program": "dft", "known_error": "In our tests of r²SCAN on 200 measured infrared and Raman lines of 41 crystals, half of the frequencies were within 1.6% and nine in ten within 7%, soft ones worst, but no intensity was compared with a measurement; none of those tests was on a magnet."}, "notes": ["By symmetry, the optical modes are 15Ag, seen in Raman spectra alone; and 12Au, seen in infrared spectra alone.", "Only a few kinds of bond are examined in naming a mode's motion, so it may also stretch others.", "The lines are at their harmonic, transverse frequencies. Stability away from Γ wasn't calculated. Intensities are areas, averaged over directions and for a mole of the formula as it's written. A relative one has the largest as 100, and is null where symmetry forbids the line. Only the main shares of the kinetic energy are given.", "The remaining notes are on the crystal's structure and ground state.", "The crystal's structure is within 0.1 Å of space group C2/m.", "Without a U, the gap in r²SCAN+rVV10 of a compound with moments on an open d shell can be several times too narrow.", "r²SCAN+rVV10 can choose the wrong magnetic order, or give one to a crystal that really has none."], "caution": "Some of these results are doubtful; see the notes after them.", "values": {"infrared_active_lines": 12, "strongest_line_cm-1": 282, "its_intensity_km_per_mol": 868, "total_intensity_km_per_mol": 1547, "highest_polar_longitudinal_frequency_cm-1": 2401, "lines": [{"frequency_cm-1": 43, "symmetry": "Au", "relative_intensity": 0, "raman_active": false, "kinetic_energy": "N 81%", "motion": "shifts N₂ groups"}, {"frequency_cm-1": 44, "symmetry": "Au", "relative_intensity": 0, "raman_active": false, "kinetic_energy": "N 81%", "motion": "shifts N₂ groups"}, {"frequency_cm-1": 62, "symmetry": "Ag", "relative_intensity": null, "raman_active": true, "kinetic_energy": "N 100%", "motion": "shifts N₂ groups"}, {"frequency_cm-1": 70, "symmetry": "Ag", "relative_intensity": null, "raman_active": true, "kinetic_energy": "N 100%", "motion": "turns N₂ groups"}, {"frequency_cm-1": 77, "symmetry": "Au", "relative_intensity": 0, "raman_active": false, "kinetic_energy": "N 82%", "motion": "shifts N₂ groups"}, {"frequency_cm-1": 85, "symmetry": "Ag", "relative_intensity": null, "raman_active": true, "kinetic_energy": "N 100%", "motion": "shifts N₂ groups"}, {"frequency_cm-1": 88, "symmetry": "Au", "relative_intensity": 0, "raman_active": false, "kinetic_energy": "N 99%", "motion": "turns N₂ groups"}, {"frequency_cm-1": 104, "symmetry": "Au", "relative_intensity": 0, "raman_active": false, "kinetic_energy": "N 100%", "motion": "turns N₂ groups"}, {"frequency_cm-1": 109, "symmetry": "Ag", "relative_intensity": null, "raman_active": true, "kinetic_energy": "N 100%", "motion": "turns N₂ groups"}, {"frequency_cm-1": 137, "symmetry": "Ag", "relative_intensity": null, "raman_active": true, "kinetic_energy": "Mn 45%, S 43%"}, {"frequency_cm-1": 145, "symmetry": "Ag", "relative_intensity": null, "raman_active": true, "kinetic_energy": "Mn 58%, S 42%"}, {"frequency_cm-1": 151, "symmetry": "Ag", "relative_intensity": null, "raman_active": true, "kinetic_energy": "N 87%", "motion": "shifts N₂ groups"}, {"frequency_cm-1": 199, "symmetry": "Ag", "relative_intensity": null, "raman_active": true, "kinetic_energy": "Mn 65%, S 34%"}, {"frequency_cm-1": 256, "symmetry": "Au", "relative_intensity": 0, "raman_active": false, "kinetic_energy": "S 100%", "motion": "stretches Mn–S"}, {"frequency_cm-1": 258, "symmetry": "Ag", "relative_intensity": null, "raman_active": true, "kinetic_energy": "S 71%, Mn 29%", "motion": "stretches Mn–S"}, {"frequency_cm-1": 264, "symmetry": "Ag", "relative_intensity": null, "raman_active": true, "kinetic_energy": "S 88%", "motion": "stretches Mn–S"}, {"frequency_cm-1": 265, "symmetry": "Ag", "relative_intensity": null, "raman_active": true, "kinetic_energy": "S 98%", "motion": "stretches Mn–S"}, {"frequency_cm-1": 271, "symmetry": "Au", "relative_intensity": 0, "raman_active": false, "kinetic_energy": "S 100%", "motion": "stretches Mn–S"}, {"frequency_cm-1": 282, "symmetry": "Au", "relative_intensity": 100, "raman_active": false, "kinetic_energy": "Mn 53%, S 47%", "motion": "stretches Mn–S"}, {"frequency_cm-1": 308, "symmetry": "Au", "relative_intensity": 74, "raman_active": false, "kinetic_energy": "S 51%, Mn 49%", "motion": "stretches Mn–S"}, {"frequency_cm-1": 317, "symmetry": "Au", "relative_intensity": 4, "raman_active": false, "kinetic_energy": "S 95%", "motion": "stretches Mn–S"}, {"frequency_cm-1": 323, "symmetry": "Ag", "relative_intensity": null, "raman_active": true, "kinetic_energy": "S 75%, Mn 25%", "motion": "stretches Mn–S"}, {"frequency_cm-1": 325, "symmetry": "Ag", "relative_intensity": null, "raman_active": true, "kinetic_energy": "S 98%", "motion": "stretches Mn–S"}, {"frequency_cm-1": 364, "symmetry": "Ag", "relative_intensity": null, "raman_active": true, "kinetic_energy": "Mn 54%, S 46%", "motion": "stretches Mn–S"}, {"frequency_cm-1": 395, "symmetry": "Au", "relative_intensity": 0, "raman_active": false, "kinetic_energy": "Mn 53%, S 47%", "motion": "stretches Mn–S"}, {"frequency_cm-1": 2401, "symmetry": "Au", "relative_intensity": 0, "raman_active": false, "kinetic_energy": "N 100%", "motion": "stretches N–N"}, {"frequency_cm-1": 2402, "symmetry": "Ag", "relative_intensity": null, "raman_active": true, "kinetic_energy": "N 100%", "motion": "stretches N–N"}]}, "structure": {"cell": {"a": 3.358, "b": 5.767, "c": 9.61, "alpha": 88.12, "beta": 85.89, "gamma": 89.88}, "sites": [["Mn", "2i", 0.25, 0.246, 0.0006], ["N", "2i", 0.1961, 0.2359, 0.4501], ["N", "2i", 0.3038, 0.2654, 0.5528], ["S", "2i", 0.2226, 0.5771, 0.135], ["S", "2i", 0.2782, 0.9231, 0.8601]], "relaxed_in": "r²SCAN+rVV10", "starting_structure": "a calculated one from the Alexandria database"}, "ground_state": {"method": "r²SCAN+rVV10", "program": "dft", "energy_above_hull_meV_per_atom": 17, "magnetic_order": "antiferromagnetic"}, "notes_on_the_results": {"notes": ["HSE06 gave no electronic permittivity. The response to a field didn't converge with the k-points of our usual mesh, and no finer one was run. So PBEsol stood in for HSE06, with a U of 3.9 eV on Mn. In our tests PBEsol+U's value was 8 to 34% above HSE06's in seven magnets, and 81% in one with a narrow gap, so it doesn't compare well with another crystal's in HSE06.", "The Born charges, as means over directions and each element's atoms, are 3.31 for Mn, −0.01 for N and −1.64 for S. A line's dipole needn't follow from the mean Born charges, since their principal values run from 0.24 to 5.16 for Mn and from −2.66 to −0.11 for S.", "The remaining notes are on the crystal's structure and ground state.", "The crystal's relaxation began in space group C2/m with 5 atoms in the primitive cell, and didn't keep that symmetry.", "A non-collinear magnetic order, of which none was calculated, is likely to be lower."]}, "run_times": {"this_property": ["r²SCAN+rVV10 finite-difference Γ-point phonons with their ground state (20 atoms, 108 k-points, spin-polarised): 20 min on 16 vCPUs (Intel Xeon).", "r²SCAN+rVV10 single point with Berry-phase polarisation, 31 runs (20 atoms, 176 k-points, spin-polarised): 12 s to 2.1 min each on 16 vCPUs, summing to 31 min.", "HSE06 single point (20 atoms, 24 k-points, spin-polarised): 28 s on 16 vCPUs (AMD EPYC).", "HSE06 DFPT permittivity and Born charges with their ground state (20 atoms, 24 k-points, spin-polarised): 47 min on 32 vCPUs (Intel Xeon).", "PBEsol+U single point, 12 runs (20 atoms, spin-polarised): from 9 s (20 k-points, light settings) to 22 s (24 k-points) on 4 vCPUs, summing to 3.0 min.", "PBEsol+U single point (20 atoms, 108 k-points, spin-polarised): 8 s on 16 vCPUs (AMD EPYC).", "PBEsol+U search for the lowest filling of the orbitals, 2 runs (20 atoms, 12 k-points, spin-polarised, light settings): 20 to 29 s each on 4 vCPUs.", "PBEsol+U single point with band energies, 2 runs (20 atoms, 108 k-points, spin-polarised): 25 s (bands at 22 k-points) and 40 s (bands at 193 k-points) on 16 vCPUs (Intel Xeon).", "PBEsol+U DFPT permittivity and Born charges with their ground state (20 atoms, 108 k-points, further k-points of its own for the field's response, spin-polarised): 6.5 min on 16 vCPUs (Intel Xeon).", "Together these used 41 vCPU-hours."]}}